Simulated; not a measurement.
{"formula": "Rb2ThSi3O9", "space_group": "P6_3/m", "property": "large polarons", "method": {"name": "r²SCAN, by Fröhlich's model and Feynman's solution of it, from the band masses, the Born charges and the vibrations at Γ", "program": "dft", "known_error": "In our tests on six simple semiconductors and halides, the electrons' coupling lay within 20% of the value that follows from measurements in five (listed by Devreese, arXiv:cond-mat/0004497) and was half of it in CuCl (whose measured phonon we took from memory), and holes, edges of d or f bands and compounds of Pb, Bi or Po weren't tested."}, "notes": ["Spin–orbit coupling is left out. Where an edge is made of the levels of Th, other than s levels, it can change that carrier's mass severalfold, and the other values change with the mass.", "Masses are in electron masses, at the polar phonons' energy from each band edge, and α is the Fröhlich coupling. The model leaves out short-range forces, which can trap a carrier whatever its α.", "The remaining notes are on the crystal's structure and ground state.", "The gap in r²SCAN is typically 20 to 30% too narrow, by our tests."], "structure": {"cell": {"a": 7.312, "c": 10.644}, "sites": [["Rb", "4f", "1/3", "2/3", 0.0566], ["Th", "2b", 0, 0, 0], ["Si", "6h", 0.4013, 0.1316, 0.25], ["O", "6h", 0.4913, 0.3882, 0.25], ["O", "12i", 0.0288, 0.7548, 0.6224]], "relaxed_in": "r²SCAN", "starting_structure": "a measured one from the Crystallography Open Database"}, "values": {"electron_frohlich_coupling": 3.31, "electron_polaron_binding_meV": 162, "electron_polaron_mass_m_e": 0.98, "hole_frohlich_coupling": 10.6, "hole_polaron_binding_meV": null, "hole_polaron_mass_m_e": null, "mean_longitudinal_polar_phonon_meV": 47}, "ground_state": {"method": "r²SCAN", "program": "dft", "energy_above_hull_meV_per_atom": 0, "magnetic_order": "none"}, "notes_on_the_results": {"notes": ["ε∞ is 2.63 and ε₀ is 8.06, and 1/ε∞ − 1/ε₀, as a mean over directions, is 0.256. The longitudinal polar modes that screen most lie between 11 and 134 meV. One mean stands for them only roughly.", "Electrons, at Γ: the conductivity mass is 0.48, and α uses ⟨√m⟩² = 0.47. Summed over the polar modes, α is 3.31, and with a mean phonon of 47 meV the length √(ħ/2mω) is 13.1 Å. The polaron is bound by 162 meV, and its mass is 0.98.", "Holes, at M: the conductivity mass is 3.7, and α uses ⟨√m⟩² = 4.9. Summed over the polar modes, α is 10.63, and with a mean phonon of 47 meV the length √(ħ/2mω) is 4.1 Å. The polaron is bound by 699 meV, and its mass is 1200. With the band's anisotropy, the coupling adds to the polaron's mass, to first order, as α = 16.69 would in a round band. By direction and band, the masses run from about 1.2 to 25 or more, so one mass stands for them only roughly. The polaron's binding and mass count as no value, since so strongly coupled a carrier may well trap itself and hop, which a large polaron's model doesn't describe.", "Each band within 0.12 eV of an edge is calculated out to 0.4 Å⁻¹ from it, and interpolated smoothly between the calculated directions. The conductivity mass is from the carriers' mean squared speed in those bands, by Boltzmann's weights. Their kT is set to two fifths of the phonons' energy, so that a parabolic band's current would be carried at that energy.", "For the coupling and the range of masses, a band is taken as a parabola in each direction, which understates α and the polaron's mass where it flattens further out. Where it doesn't reach the phonons' energy, the parabola is fitted where it comes nearest to that, and is rough. In the coupling, a split-off band counts by its Boltzmann factor at 300 K, or is left out if it's over 0.04 eV away and flat in some direction. A polaron's mass is the conductivity mass times the factor that Feynman's whole solution gives for the ellipsoid that best fits its band."]}, "run_times": {"this_property": ["r²SCAN DFPT Γ-point phonons, permittivity and Born charges with their ground state (30 atoms, 48 k-points, further k-points of its own for the field's response): 85 s on 16 vCPUs (AMD EPYC).", "r²SCAN single point with band energies, 2 runs (30 atoms, 48 k-points): 18 s (bands at 49 k-points) and 22 s (bands at 91 k-points) on 16 vCPUs.", "Together these used 33 vCPU-minutes."]}}